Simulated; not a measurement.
{"material": "Pmmn Ag₃Sn(001) on C2/m TaTe₂(20-1)", "family": "joints between two conductors", "design": {"substrate": "TaTe2", "film": "Ag3Sn", "fit": 1}, "method": "One abrupt interface between two stoichiometric slabs in vacuum, at 0 K, with the film strained to the substrate. Indices are on the axes of each space group's standard setting. Each crystal was relaxed beforehand in r²SCAN+rVV10 in VASP. The learned potential PET-MAD ranked its faces and endings, and with D3 chose the arrangement, and but for magnetic metals and some other magnets set the film's thinning and inner displacements and each slab's far face, which DFT holds as they are. r²SCAN+rVV10 in our DFT code (PAW, 480 eV, dipole correction) relaxed up to 6 Å on each side of the interface, and the same atoms of each slab alone, for up to three pairs of endings. The values are those of the pair with the highest work of separation less the cost of its two cuts, which is the potential's less what the bare slabs gain in DFT.", "check_against_measurements": {"summary": "The works were compared with published values for 30 pairs. The 6 pairs of solid elements, whose values rest on estimated surface energies, were 0.27 J/m² off (root mean square), but the 24 of a metal on a carbide, nitride or boride, mostly measured as liquid drops and then raised by 28% (the median by which the solid metals' calculated surface energies exceed their liquids' measured surface tensions), were 1.3 J/m² too high on average, and their differences hardly beat predicting none (1.15 against 1.26 J/m²). The work functions of 41 faces, nearly all of elements, were 0.31 eV off, and 0.11 eV too low on average. Works between other compounds, and the distance, are unchecked. About a fifth of the library was added after this comparison: most of its magnets, ordered alloys and semimetals, every crystal of over 24 atoms, and those with Pr, Nd or a noble gas.", "properties": {"work of separation": {"bar": "missed, with an error in a change of 1.18 J/m², against a bar of 0.45 and 1.44 for predicting no change", "least_change_taken_as_resolved": "1.45 J/m²"}, "contact potential": {"bar": "missed, with an error in a change of 0.41 eV, against a bar of 0.30 and 0.82 for predicting no change", "least_change_taken_as_resolved": "0.45 eV"}}}, "warnings": ["Nothing tests how far the two crystals would react in time, or whether this interface could be grown. Other faces, endings or oxygen contents can give very different values."], "substrate": {"formula": "TaTe2", "space_group": "C2/m", "lattice_lengths_A": [14.91, 3.671, 9.456], "face": "(20-1)", "cells_in_the_ending": 1, "outer_planes_before_relaxing": "Te₂, Te at 0.6 Å, Ta₃ at 2.0 Å", "on_the_relaxed_bare_face": "each element's outermost atom lies at a depth of 0.0 Å for Te and 2.0 Å for Ta", "bare_work_function_eV": 4.98}, "film": {"formula": "Ag3Sn", "space_group": "Pmmn", "lattice_lengths_A": [4.764, 6.022, 5.165], "face": "(001)", "cells_in_the_ending": 1, "outer_planes_before_relaxing": "AgSn, Ag₂ at 0.9 Å, Ag₂ at 2.6 Å", "on_the_relaxed_bare_face": "each element's outermost atom lies at a depth of 0.0 Å for Sn and 0.2 Å for Ag", "note": "The lattice lengths are the unstrained crystal's, and the bare levels the strained film's.", "bare_work_function_eV": 4.44}, "fit": "5 cells of Ag₃Sn(001) on 4 of TaTe₂(20-1), with [110] along [010], in 142.1 Å² and 192 atoms; the film is strained by +3.9% and −4.6% in the plane and +0.9% along its normal", "values": {"work_of_separation_J_per_m2": 0.61, "shortest_distance_across_A": 2.77, "contact_potential_eV": -0.54}, "standard_errors": {}, "definitions": {"work_of_separation_J_per_m2": "The energy to part the interface into two relaxed slabs, with the film still strained.", "shortest_distance_across_A": "The shortest distance between an atom of the substrate and one of the film.", "contact_potential_eV": "The film's work function less the substrate's, on the bare faces that join."}, "search": ["the learned potential PET-MAD, with D3's dispersion, relaxed 32 placings, and has a work of separation of 0.75 J/m² for this one", "TaTe₂ ends, before relaxing and in one cell of its face, in Te₂, Te at 0.6 Å, Ta₃ at 2.0 Å", "Ag₃Sn ends, before relaxing and in one cell of its face, in AgSn, Ag₂ at 0.9 Å, Ag₂ at 2.6 Å"], "other_endings": [], "bonding": "shortest distance across 2.77 Å (Ag–Te, the film's atom first); contacts within 1.17 times their covalent radii and 0.7 Å of both atoms' shortest: Ag–Te 3.5 per nm² at 2.77–3.14 Å, Sn–Te 2.8 per nm² at 2.96–3.17 Å", "structure": {"cell_A": [[-7.342, 0.0, 0.0], [0.0, -19.352, 0.0], [0.0, 0.0, 40.32]], "symbols": "Te Te Te Ta Ta Ta Te Te Te Te Te Te Ta Ta Ta Te Te Te Te Te Te Ta Ta Ta Te Te Te Te Te Te Ta Ta Ta Te Te Te Te Te Te Ta Ta Ta Te Te Te Te Te Te Ta Ta Ta Te Te Te Te Te Te Ta Ta Ta Te Te Te Te Te Te Ta Ta Ta Te Te Te Sn Ag Ag Ag Ag Ag Ag Sn Sn Ag Ag Ag Ag Ag Ag Sn Sn Ag Ag Ag Ag Ag Ag Sn Sn Ag Ag Ag Ag Ag Ag Sn Sn Ag Ag Ag Ag Ag Ag Sn Sn Ag Ag Ag Ag Ag Ag Sn Sn Ag Ag Ag Ag Ag Ag Sn Sn Ag Ag Ag Ag Ag Ag Sn Sn Ag Ag Ag Ag Ag Ag Sn Sn Ag Ag Ag Ag Ag Ag Sn Sn Ag Ag Ag Ag Ag Ag Sn Sn Ag Ag Ag Ag Ag Ag Sn Sn Ag Ag Ag Ag Ag Ag Sn Sn Ag Ag Ag Ag Ag Ag Sn Sn Ag Ag Ag Ag Ag Ag Sn", "substrate_atoms": 72, "positions_from_the_learned_potential_A": [[-1.84, -1.12, 6.6], [-3.68, -4.2, 6.64], [-1.85, -7.53, 7.1], [-3.68, -0.44, 8.51], [-1.84, -3.22, 8.56], [-3.68, -5.98, 8.62], [-3.68, -8.56, 10.0], [-3.68, -2.24, 10.48], [-1.84, -5.3, 10.54], [-1.87, -7.48, 13.85], [-1.87, -0.97, 13.45], [-3.66, -4.36, 13.49], [-4.12, -6.36, 15.38], [-5.78, -9.63, 15.37], [-2.19, -2.9, 15.32], [-1.86, -5.34, 16.75], [-3.64, -8.6, 16.92], [-3.73, -2.03, 17.32], [-0.01, -10.79, 6.6], [-1.84, -13.87, 6.64], [-0.01, -17.2, 7.1], [-1.84, -10.11, 8.51], [-0.01, -12.89, 8.56], [-1.84, -15.66, 8.62], [-1.85, -18.23, 10.0], [-1.84, -11.92, 10.48], [-0.01, -14.97, 10.54], [-0.0, -17.23, 13.28], [-7.32, -10.69, 13.31], [-1.84, -13.97, 13.97], [-1.76, -16.55, 15.3], [-3.55, -19.22, 15.41], [-7.26, -12.43, 15.41], [-7.31, -14.99, 16.88], [-1.85, -18.31, 17.36], [-1.87, -11.79, 17.28], [-5.51, -1.12, 6.6], [-0.01, -4.2, 6.64], [-5.52, -7.53, 7.1], [-0.0, -0.44, 8.51], [-5.52, -3.22, 8.56], [-0.01, -5.98, 8.62], [-0.01, -8.56, 10.0], [-0.01, -2.24, 10.48], [-5.51, -5.3, 10.54], [-5.54, -7.6, 13.39], [-5.54, -1.17, 13.86], [-0.07, -4.31, 13.93], [-7.04, -6.68, 15.48], [-1.47, -9.78, 15.41], [-5.25, -3.52, 15.52], [-5.57, -5.38, 17.54], [-0.03, -8.59, 17.43], [-7.33, -2.13, 16.88], [-3.68, -10.79, 6.6], [-5.51, -13.87, 6.64], [-3.68, -17.2, 7.1], [-5.51, -10.11, 8.51], [-3.68, -12.89, 8.56], [-5.51, -15.66, 8.62], [-5.52, -18.23, 10.0], [-5.51, -11.92, 10.48], [-3.68, -14.97, 10.54], [-3.67, -17.26, 13.41], [-3.63, -10.53, 13.6], [-5.52, -13.98, 13.84], [-5.58, -16.56, 15.26], [-0.16, -19.1, 15.33], [-3.79, -12.47, 15.4], [-3.69, -15.07, 16.8], [-5.55, -18.35, 17.23], [-5.5, -11.68, 17.36], [-1.26, -8.98, 33.72], [-3.47, -7.05, 33.51], [-0.87, -6.08, 32.78], [-3.13, -4.14, 32.77], [-2.35, -8.02, 31.08], [-4.59, -6.07, 31.08], [-7.14, -7.05, 30.22], [-2.01, -5.12, 30.14], [-1.27, -8.98, 28.48], [-3.47, -7.05, 28.43], [-0.9, -6.08, 27.54], [-3.11, -4.14, 27.54], [-2.38, -8.01, 25.89], [-4.57, -6.08, 25.89], [-7.14, -7.05, 25.0], [-2.0, -5.11, 24.95], [-1.23, -8.98, 23.27], [-3.45, -7.05, 23.23], [-0.88, -6.06, 22.37], [-3.11, -4.15, 22.38], [-2.27, -7.95, 20.67], [-4.46, -6.06, 20.6], [-7.06, -7.0, 19.89], [-1.96, -5.08, 19.7], [-4.2, -12.85, 33.72], [-6.4, -10.92, 33.51], [-3.81, -9.95, 32.78], [-6.06, -8.01, 32.77], [-5.29, -11.89, 31.08], [-0.18, -9.94, 31.08], [-2.74, -10.92, 30.22], [-4.94, -8.99, 30.14], [-4.21, -12.85, 28.48], [-6.41, -10.92, 28.43], [-3.83, -9.95, 27.54], [-6.05, -8.01, 27.54], [-5.31, -11.88, 25.89], [-0.17, -9.95, 25.89], [-2.74, -10.92, 25.0], [-4.94, -8.98, 24.95], [-4.21, -12.85, 23.26], [-6.38, -10.93, 23.17], [-3.81, -9.95, 22.38], [-6.0, -7.99, 22.37], [-5.28, -11.87, 20.51], [-0.06, -9.92, 20.63], [-2.66, -10.88, 19.95], [-4.76, -8.9, 19.79], [-2.73, -1.24, 33.72], [-4.94, -18.66, 33.51], [-2.34, -17.69, 32.78], [-4.59, -15.75, 32.77], [-3.82, -0.28, 31.08], [-6.06, -17.68, 31.08], [-1.27, -18.66, 30.22], [-3.48, -16.73, 30.14], [-2.74, -1.24, 28.48], [-4.94, -18.66, 28.43], [-2.37, -17.69, 27.54], [-4.58, -15.75, 27.54], [-3.84, -0.27, 25.89], [-6.04, -17.69, 25.89], [-1.27, -18.66, 25.0], [-3.47, -16.72, 24.95], [-2.77, -1.23, 23.27], [-4.98, -18.64, 23.21], [-2.43, -17.68, 22.38], [-4.62, -15.75, 22.32], [-3.92, -0.28, 20.68], [-6.03, -17.68, 20.54], [-1.29, -18.71, 20.03], [-3.5, -16.6, 19.71], [-7.14, -16.72, 33.72], [-2.0, -14.79, 33.51], [-6.74, -13.82, 32.78], [-1.66, -11.88, 32.77], [-0.89, -15.77, 31.08], [-3.12, -13.81, 31.08], [-5.67, -14.79, 30.22], [-0.54, -12.86, 30.14], [-7.14, -16.72, 28.48], [-2.0, -14.79, 28.43], [-6.77, -13.82, 27.54], [-1.64, -11.88, 27.54], [-0.91, -15.75, 25.89], [-3.1, -13.82, 25.89], [-5.67, -14.79, 25.0], [-0.54, -12.85, 24.95], [-7.16, -16.73, 23.24], [-2.02, -14.79, 23.22], [-6.75, -13.86, 22.4], [-1.62, -11.87, 22.43], [-0.96, -15.78, 20.64], [-3.16, -13.82, 20.66], [-5.79, -14.8, 19.69], [-0.56, -12.89, 19.97], [-5.67, -5.11, 33.72], [-0.53, -3.18, 33.51], [-5.27, -2.21, 32.78], [-0.19, -0.27, 32.77], [-6.76, -4.15, 31.08], [-1.65, -2.2, 31.08], [-4.21, -3.18, 30.22], [-6.41, -1.24, 30.14], [-5.67, -5.11, 28.48], [-0.54, -3.18, 28.43], [-5.3, -2.21, 27.54], [-0.17, -0.27, 27.54], [-6.78, -4.14, 25.89], [-1.63, -2.21, 25.89], [-4.21, -3.18, 25.0], [-6.41, -1.24, 24.95], [-5.66, -5.12, 23.26], [-0.55, -3.19, 23.26], [-5.34, -2.24, 22.38], [-0.17, -0.28, 22.4], [-6.81, -4.13, 20.65], [-1.66, -2.24, 20.7], [-4.21, -3.17, 19.91], [-6.51, -1.32, 19.76]], "relaxed_positions_A": [[-1.84, -1.12, 6.6], [-3.68, -4.2, 6.64], [-1.85, -7.53, 7.1], [-3.68, -0.44, 8.51], [-1.84, -3.22, 8.56], [-3.68, -5.98, 8.62], [-3.68, -8.56, 10.0], [-3.68, -2.24, 10.48], [-1.84, -5.3, 10.54], [-1.99, -7.63, 13.86], [-1.86, -1.2, 13.27], [-3.72, -4.46, 13.67], [-4.25, -6.65, 15.4], [-5.85, -9.68, 15.39], [-1.91, -2.94, 15.34], [-1.97, -5.45, 16.76], [-3.7, -8.76, 17.01], [-3.77, -2.21, 17.13], [-0.01, -10.79, 6.6], [-1.84, -13.87, 6.64], [-0.01, -17.2, 7.1], [-1.84, -10.11, 8.51], [-0.01, -12.89, 8.56], [-1.84, -15.66, 8.62], [-1.85, -18.23, 10.0], [-1.84, -11.92, 10.48], [-0.01, -14.97, 10.54], [-0.0, -17.42, 13.27], [-7.34, -10.8, 13.32], [-1.82, -14.12, 13.86], [-1.82, -16.68, 15.23], [-3.36, -19.39, 15.3], [-7.36, -12.56, 15.38], [-7.31, -15.14, 16.8], [-1.83, -18.37, 17.35], [-1.83, -11.93, 17.36], [-5.51, -1.12, 6.6], [-0.01, -4.2, 6.64], [-5.52, -7.53, 7.1], [-0.0, -0.44, 8.51], [-5.52, -3.22, 8.56], [-0.01, -5.98, 8.62], [-0.01, -8.56, 10.0], [-0.01, -2.24, 10.48], [-5.51, -5.3, 10.54], [-5.65, -7.71, 13.33], [-5.52, -1.3, 13.87], [-0.15, -4.54, 13.74], [-7.14, -6.86, 15.47], [-1.47, -9.9, 15.45], [-5.6, -3.71, 15.43], [-5.65, -5.5, 17.51], [-0.08, -8.71, 17.5], [-7.34, -2.17, 17.08], [-3.68, -10.79, 6.6], [-5.51, -13.87, 6.64], [-3.68, -17.2, 7.1], [-5.51, -10.11, 8.51], [-3.68, -12.89, 8.56], [-5.51, -15.66, 8.62], [-5.52, -18.23, 10.0], [-5.51, -11.92, 10.48], [-3.68, -14.97, 10.54], [-3.67, -17.43, 13.3], [-3.66, -10.64, 13.63], [-5.49, -14.05, 13.84], [-5.53, -16.64, 15.18], [-0.34, -19.37, 15.26], [-3.62, -12.6, 15.38], [-3.67, -15.22, 16.79], [-5.54, -18.51, 17.05], [-5.48, -11.86, 17.26], [-1.2, -8.96, 33.82], [-3.41, -7.03, 33.6], [-0.81, -6.06, 32.87], [-3.06, -4.13, 32.87], [-2.29, -8.01, 31.17], [-4.53, -6.05, 31.18], [-7.08, -7.03, 30.31], [-1.95, -5.1, 30.24], [-1.21, -8.97, 28.58], [-3.41, -7.03, 28.53], [-0.84, -6.06, 27.64], [-3.05, -4.13, 27.64], [-2.31, -8.0, 25.99], [-4.51, -6.06, 25.99], [-7.08, -7.03, 25.1], [-1.94, -5.1, 25.05], [-1.17, -8.94, 23.33], [-3.39, -7.01, 23.31], [-0.81, -6.02, 22.4], [-3.05, -4.15, 22.4], [-2.21, -7.93, 20.76], [-4.42, -6.05, 20.69], [-7.0, -6.98, 19.92], [-1.93, -5.1, 19.71], [-4.14, -12.83, 33.82], [-6.34, -10.9, 33.6], [-3.74, -9.93, 32.87], [-6.0, -8.0, 32.87], [-5.23, -11.88, 31.17], [-0.12, -9.93, 31.18], [-2.68, -10.9, 30.31], [-4.88, -8.97, 30.24], [-4.14, -12.84, 28.58], [-6.35, -10.9, 28.53], [-3.77, -9.93, 27.64], [-5.98, -8.0, 27.64], [-5.25, -11.87, 25.99], [-0.1, -9.93, 25.99], [-2.68, -10.9, 25.1], [-4.88, -8.97, 25.05], [-4.16, -12.82, 23.32], [-6.32, -10.89, 23.29], [-3.75, -9.89, 22.49], [-5.96, -7.98, 22.41], [-5.25, -11.85, 20.64], [-0.02, -9.92, 20.72], [-2.64, -10.88, 20.07], [-4.69, -8.92, 19.9], [-2.67, -1.22, 33.82], [-4.87, -18.64, 33.6], [-2.28, -17.67, 32.87], [-4.53, -15.74, 32.87], [-3.76, -0.27, 31.17], [-6.0, -17.67, 31.18], [-1.21, -18.64, 30.31], [-3.41, -16.71, 30.24], [-2.68, -1.23, 28.58], [-4.88, -18.64, 28.53], [-2.3, -17.68, 27.64], [-4.52, -15.74, 27.64], [-3.78, -0.26, 25.99], [-5.98, -17.68, 25.99], [-1.21, -18.64, 25.1], [-3.41, -16.71, 25.05], [-2.7, -1.23, 23.32], [-4.91, -18.64, 23.31], [-2.35, -17.64, 22.44], [-4.54, -15.74, 22.44], [-3.82, -0.24, 20.78], [-5.98, -17.64, 20.71], [-1.23, -18.65, 20.05], [-3.49, -16.59, 19.82], [-7.08, -16.7, 33.82], [-1.94, -14.77, 33.6], [-6.68, -13.8, 32.87], [-1.6, -11.87, 32.87], [-0.82, -15.75, 31.17], [-3.06, -13.8, 31.18], [-5.61, -14.77, 30.31], [-0.48, -12.84, 30.24], [-7.08, -16.71, 28.58], [-1.94, -14.77, 28.53], [-6.71, -13.81, 27.64], [-1.58, -11.87, 27.64], [-0.85, -15.74, 25.99], [-3.04, -13.81, 25.99], [-5.61, -14.77, 25.1], [-0.47, -12.84, 25.05], [-7.1, -16.7, 23.3], [-1.96, -14.77, 23.32], [-6.69, -13.83, 22.49], [-1.56, -11.87, 22.51], [-0.93, -15.75, 20.73], [-3.11, -13.81, 20.78], [-5.72, -14.77, 19.88], [-0.52, -12.87, 20.06], [-5.61, -5.09, 33.82], [-0.47, -3.16, 33.6], [-5.21, -2.19, 32.87], [-0.13, -0.25, 32.87], [-6.7, -4.14, 31.17], [-1.59, -2.18, 31.18], [-4.14, -3.16, 30.31], [-6.35, -1.23, 30.24], [-5.61, -5.1, 28.58], [-0.47, -3.16, 28.53], [-5.24, -2.19, 27.64], [-0.11, -0.26, 27.64], [-6.72, -4.13, 25.99], [-1.57, -2.19, 25.99], [-4.14, -3.16, 25.1], [-6.35, -1.23, 25.05], [-5.6, -5.1, 23.31], [-0.48, -3.17, 23.31], [-5.25, -2.23, 22.43], [-0.13, -0.26, 22.47], [-6.75, -4.11, 20.7], [-1.59, -2.21, 20.75], [-4.11, -3.14, 19.89], [-6.38, -1.24, 19.95]], "largest_force_eV_per_A": 0.051}, "run_times": ["structure search with the learned potential PET-MAD and D3 (192 atoms): 233 s on 16 vCPUs (Intel Xeon).", "r²SCAN+rVV10 relaxation of a slab in our DFT code, 3 runs (72 to 192 atoms): 203 to 3,829 s each on 16 vCPUs (AMD EPYC, Intel Xeon).", "r²SCAN+rVV10 single point of a slab in our DFT code (192 atoms): 464 s on 60 vCPUs (Intel Xeon).", "r²SCAN+rVV10 single point of a slab in our DFT code, 2 runs (72 to 120 atoms): 84 to 254 s each on 16 vCPUs (AMD EPYC)."]}